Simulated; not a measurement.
{"formula": "Ni4PtSn", "space_group": "P6/mmm", "property": "magnetic ground state among collinear orders", "method": {"name": "r²SCAN", "program": "dft", "known_error": "On metals of V to Ni other than oxides and halides in our tests, it told rightly whether a magnet has a net moment or is an antiferromagnet in 82 of 96, made strong magnets' net moments 14% too large on average, and gave moments to 13 of 22 that have no magnetic order. Its competing phases and elements may have used any of our builds. Put on one zero, their energies agreed within 0.13 meV per atom in nine of ten, but about one magnetic run in fifty ended in another state."}, "notes": ["The moments are spins alone, and a site's is that within a sphere whose radius is about 0.4 of its atom's shortest bond.", "The values with spin–orbit coupling rest on a further run, with no atom moved and the spins started along c. All the others leave it out.", "Moments that are too large can reverse the polarisation's sign, as they do in iron.", "In our tests r²SCAN made most magnetic metals' net moments too large, a few by over half. A weak moment can be several times too large, and even a large one may not be real."], "caution": "Some of these results are doubtful; see the notes after them.", "values": {"magnetic_order": "ferromagnetic", "kind_of_order_is_decided_in_this_method": true, "net_moment_μB_per_formula_unit": 2.12, "magnetisation_T": 0.32, "site_moments_μB": {"Ni": 0.56, "Pt": 0.13}, "spin_polarisation_at_fermi_level_percent": -64, "with_spin_orbit": {"sizes_of_spin_moments_μB": {"Ni": 0.57, "Pt": 0.14}, "net_spin_moment_μB_per_formula_unit": 2.19}, "without_it_on_the_same_k_points": {"sizes_of_spin_moments_μB": {"Ni": 0.63, "Pt": 0.16}, "net_spin_moment_μB_per_formula_unit": 2.44}, "list_of_orders": [{"order": "parallel spins", "energy_meV_per_magnetic_atom": 0}, {"order": "spins opposed in none of the Ni–Ni pairs at 2.38 Å, none at 2.51 Å, all at 2.76 Å and none at 4.75 Å", "energy_meV_per_magnetic_atom": 7.9}, {"order": "spins opposed in 1/3 of the Ni–Ni pairs at 2.38 Å, none at 2.51 Å, none at 2.76 Å and 2/3 at 4.75 Å", "energy_meV_per_magnetic_atom": 8.7}, {"order": "spins opposed in 1/3 of the Ni–Ni pairs at 2.38 Å, none at 2.51 Å, none at 2.76 Å and all at 4.75 Å", "energy_meV_per_magnetic_atom": 10.5}]}, "structure": {"cell": {"a": 4.119, "c": 5.266}, "sites": [["Ni", "4h", "1/3", "2/3", 0.2386], ["Pt", "1a", 0, 0, 0], ["Sn", "1b", 0, 0, 0.5]], "relaxed_in": "r²SCAN", "starting_structure": "a calculated one from the Alexandria database"}, "ground_state": {"method": "r²SCAN", "program": "dft", "energy_above_hull_meV_per_atom": 131}, "notes_on_the_results": {"notes": ["By their coarse meshes of k-points, the list's energies can be several meV off.", "The polarisation is averaged over about 0.1 eV, and is negative since it favours the minority spin.", "This is the lowest state found from 18 collinear starts. The list's distances and energies, per Ni, are from rougher runs with fewer k-points, on the structure relaxed from parallel spins. With the two compared states relaxed and with the full k-points, the best other state of short period (spins opposed in 1/3 of the pairs at 2.38 Å, none at 2.51 Å, none at 2.76 Å and all at 4.75 Å) lies 8.7 meV per Ni higher. An order that turns over less often, as with two layers up and two down, or unevenly, as with one spin in four, lies closer to parallel spins, at +7.1 meV per Ni with the full k-points, but isn't counted as the best other state. At least one more order whose period is longer than the shortest in its direction lies closer too, and isn't counted either. The list leaves out further states, from +14.7 up."]}}